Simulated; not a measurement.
{"formula": "AuHfN", "space_group": "I4/mmm", "property": "Bader charges", "method": {"name": "r²SCAN, with Bader's analysis of the density", "program": "our DFT code", "known_error": "In our tests on over 100 crystals, our DFT code's and VASP's mean charges of an element differed by 0.01 e in the median, and by about 0.3 e at most, in perchlorates, where our DFT code's match a calculation with all the electrons."}, "notes": ["A Bader charge is not an oxidation state: in a salt it's usually smaller, and in an alloy it also counts how the atoms share the space.", "Our own script averages the atoms' charges, and gives any maximum of the density on a bond between two like atoms of a non-metal or metalloid to those atoms.", "Electrons between the atoms, as in an electride, count as an atom's unless the density has a maximum there.", "The values leave out spin–orbit coupling."], "values": {"mean_charges_e": {"Au": -0.6, "Hf": 2.33, "N": -1.73}, "mean_basin_volumes_Å3": {"Au": 23.3, "Hf": 11.7, "N": 13.6}}, "structure": {"cell": {"a": 3.866, "c": 12.982}, "sites": [["Au", "4c", 0, 0.5, 0], ["Hf", "4e", 0, 0, 0.1829], ["N", "4d", 0, 0.5, 0.25]], "relaxed_in": "r²SCAN", "starting_structure": "a calculated one from the Alexandria database"}, "ground_state": {"method": "r²SCAN", "program": "our DFT code", "energy_above_hull_meV_per_atom": 56, "magnetic_order": "none"}, "run_times": {"this_property": ["Our DFT code, r²SCAN single point with Bader charges (6 atoms, 972 k-points): 21 s on 4 vCPUs (Intel Xeon)."]}}